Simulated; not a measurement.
{"formula": "GdPd3", "space_group": "Pm-3m", "property": "relaxed structure and ground state", "method": {"name": "BLYP", "program": "dft", "in_general": "The crystal is relaxed with density functional theory in a plane-wave PAW code, using BLYP, a GGA functional, with spin. DFT starts from a learned potential's guess (PET-MAD or PET-OMat) where that lies near the starting structure, and from the starting structure too where the guess goes far. A few collinear magnetic orders are tried wherever a moment survives, and the relaxation keeps the starting symmetry unless such an order lowers it. All this is at 0 K, for perfectly ordered crystals, without zero-point energy, spin–orbit coupling, a Hubbard U or long-range dispersion forces."}, "caution": "Some of these results are doubtful; see the notes after them.", "values": {"volume_Å3_per_atom": 18.96, "density_g_per_cm3": 10.43, "formation_energy_eV_per_atom": -0.895, "band_gap_eV": 0.0, "magnetic_order": "antiferromagnetic", "net_spin_moment_μB_per_formula_unit": 0.0, "largest_atomic_spin_moment_μB": 6.93}, "structure": {"cell": {"a": 4.233}, "sites": [["Gd", "1a", 0, 0, 0], ["Pd", "3c", 0, 0.5, 0.5]], "relaxed_in": "BLYP", "starting_structure": "a measured one from the Crystallography Open Database", "before_relaxation": {"space_group": "Pm-3m", "cell": {"a": 4.08}, "sites": [["Gd", "1a", 0, 0, 0], ["Pd", "3c", 0, 0.5, 0.5]]}}, "measured": ["Measured at an unlisted temperature: a = 4.080 Å (Pramana, Journal of Physics 22, 329, 1984; COD 1522422). The relaxed volume is 11.7% larger."], "notes_on_the_results": {"notes": ["Relaxed GdPd₃: space group Pm-3m, 4 atoms in the primitive cell, 18.96 Å³ per atom, 10.43 g/cm³", "Neighbours: Gd has 12 Pd at 2.99 Å [cuboctahedron]. Pd has 4 Gd at 2.99 Å and 8 Pd at 2.99 Å [cuboctahedron].", "Formation energy: −0.895 eV per atom, from hcp Gd (space group P6_3/mmc, antiferromagnetic in BLYP, unlike the real metal) and fcc Pd (space group Fm-3m, ferromagnetic in BLYP, unlike the real metal).", "Magnetism: undecided, since the lowest states are too close to rank with confidence. One has a net moment of 7.1 μB per formula unit, and the results here are for another, which is antiferromagnetic, with no net moment. Spins are opposed in all of the Gd–Gd pairs at 4.23 Å and in none at 5.99 Å. The spins form alternating (111) layers, 2.4 Å apart. The moments within atomic spheres, whose radii are about 0.4 of each atom's shortest bond and so grow with it, are Gd ±6.93 μB.", "This is the lowest state found from four collinear starts. On the structure relaxed from parallel spins, rougher runs with fewer k-points give the states these energies in meV per Gd, by the share of Gd–Gd pairs that are opposed: this order (all at 4.23 Å), −0.8; 2/3 at 4.23 Å, −0.6; parallel, 0; 1/3 at 4.23 Å, +1.5. With the full k-points, and relaxed only where that promised a gain, this state lies 2.6 meV per Gd below parallel spins. Relaxing this order promised next to no gain, so its structure is the one to which the parallel start relaxed.", "Band gap (BLYP): none, so it is a metal. Its electrons could fill whole bands, but these overlap the next by at least 1.69 eV. The density of states at the Fermi level, averaged over about 0.1 eV, is 0.30 per eV per atom."]}, "run_times": {"this_calculation": ["BLYP single point, 7 runs (spin-polarised): from 3 s (4 atoms, 432 k-points, light settings) to 29 s (8 atoms, 11×11×11 k-mesh) on 4 vCPUs (AMD EPYC), summing to 54 s.", "BLYP relaxation, 3 runs (4 atoms, spin-polarised): from 6 s (9×9×9 k-mesh, 5 steps) to 29 s (2,662 k-points, 5 steps) on 4 vCPUs (AMD EPYC), summing to 44 s.", "BLYP single point with band energies (8 atoms, 11×11×11 k-mesh, bands at 68 k-points, spin-polarised): 31 s on 4 vCPUs (AMD EPYC).", "Together these used 8.6 vCPU-minutes."]}}